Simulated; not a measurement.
{"formula": "Ba5Au6", "space_group": "Cmmm", "property": "Bader charges", "method": {"name": "r²SCAN, with Bader's analysis of the density", "program": "our DFT code", "known_error": "In our tests on over 100 crystals, our DFT code's and VASP's mean charges of an element differed by 0.01 e in the median, and by about 0.3 e at most, in perchlorates, where our DFT code's match a calculation with all the electrons."}, "notes": ["Sites are numbered by element in the order of the structure's list, and are given only where an element's atoms differ by 0.05 e or more.", "A Bader charge is not an oxidation state: in a salt it's usually smaller, and in an alloy it also counts how the atoms share the space.", "Our own script averages the atoms' charges, and gives any maximum of the density on a bond between two like atoms of a non-metal or metalloid to those atoms.", "Electrons between the atoms, as in an electride, count as an atom's unless the density has a maximum there.", "The values leave out spin–orbit coupling."], "structure": {"cell": {"a": 4.791, "b": 33.473, "c": 4.462}, "sites": [["Ba", "2a", 0, 0, 0], ["Ba", "4i", 0, 0.3858, 0], ["Ba", "4j", 0, 0.1992, 0.5], ["Au", "4i", 0, 0.2788, 0], ["Au", "4j", 0, 0.0934, 0.5], ["Au", "4j", 0, 0.4584, 0.5]], "relaxed_in": "r²SCAN", "starting_structure": "a calculated one from the Alexandria database"}, "values": {"mean_charges_e": {"Ba": 1.26, "Au": -1.05}, "charges_of_unlike_sites_e": {"Ba1": 1.38, "Ba2": 1.24, "Ba3": 1.21, "Au1": -1.19, "Au2": -1.11, "Au3": -0.84}, "mean_basin_volumes_Å3": {"Ba": 29.5, "Au": 35.1}}, "ground_state": {"method": "r²SCAN", "program": "our DFT code", "energy_above_hull_meV_per_atom": 3, "magnetic_order": "none"}, "run_times": {"this_property": ["Our DFT code, r²SCAN single point with Bader charges (11 atoms, 256 k-points): 74 s on 4 vCPUs (AMD EPYC)."]}}